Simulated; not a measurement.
{"formula": "Ba3Ag8Zn3", "space_group": "Immm", "property": "orbital make-up of the electronic states", "method": {"name": "r²SCAN, with Löwdin's projections of the states", "program": "our DFT code", "known_error": "In our tests on 61 crystals, our DFT code and VASP agreed within 0.05 eV on a centre and 1 point on a share nine times in ten, but another choice of orbitals often changes a share by 10 to 60% of itself, and typically moves a centre by 0.1 eV, or by 0.3 for an early metal's d and 0.7 for a metal's p."}, "notes": ["Our DFT code projects the states on free atoms' orbitals, made orthogonal by Löwdin's method, and our own script averages over energy, so counts and shares are approximate.", "A shell's centre is the mean energy of the middle 80% of its filled states, over all its element's atoms, and its marks are the means around their 10% and 90% points. Its count includes its share of the bonds, so a formally empty shell has one too.", "In our tests against measurement (in arXiv:1505.05245 and arXiv:2007.11150), r²SCAN put the d states of Zn and Cd 1.6 to 3.2 eV too high.", "Energies are from the Fermi level, and states are counted down to −12 eV, or −17 for Ba 5p and Zn 3d. A shell may have gaps between its marks, so its centre is a mean and needn't be a level. Weight in a distant band can pull a mark far out, and the centre too.", "Densities of states are of both spins, and are converged to about 5%, except beside narrow peaks and in dips. Those at the Fermi level are averaged over about 0.1 eV, so beside a steep edge they take in its tail.", "The empty d shell of Ba is projected on for the shares, and not for the counts.", "The d shell of Ba is wide enough to take in part of the neighbours' states, so its weight at the Fermi level can be too high.", "These states are calculated without spin–orbit coupling, which would split Ba 5p."], "caution": "Some of these results are doubtful; see the notes after them.", "structure": {"cell": {"a": 4.806, "b": 10.224, "c": 13.546}, "sites": [["Ba", "2a", 0, 0, 0], ["Ba", "4i", 0, 0, 0.306], ["Ag", "8l", 0, 0.2883, 0.1124], ["Ag", "8l", 0, 0.3466, 0.3257], ["Zn", "2d", 0.5, 0, 0.5], ["Zn", "4h", 0, 0.2283, 0.5]], "relaxed_in": "r²SCAN", "starting_structure": "a calculated one from the Alexandria database"}, "values": {"filled_shells": {"Ba 5p": {"electrons_per_atom": 6.0, "centre_eV": -13.91, "lower_mark_eV": -14.3, "upper_mark_eV": -13.7}, "Ag 4d": {"electrons_per_atom": 9.9, "centre_eV": -4.92, "lower_mark_eV": -5.7, "upper_mark_eV": -4.1}, "Zn 3d": {"electrons_per_atom": 10.0, "centre_eV": -7.59, "lower_mark_eV": -7.7, "upper_mark_eV": -7.2}}, "states_at_the_fermi_level_per_eV_per_atom": 0.38, "mean_states_per_eV_per_atom_in_ranges_from_the_fermi_level": {"−1.5 to 0 eV": 0.34, "−0.3 to 0 eV": 0.36, "0 to 0.3 eV": 0.46, "0 to 1.5 eV": 0.49}, "shares_at_the_fermi_level_percent": {"Ba 5d": 38, "Ag 4d": 5, "the rest": 57}, "states_at_the_fermi_level_per_eV_per_atom_of_its_element": {"Ba 5d": 0.68, "Ag 4d": 0.031, "Zn 3d": 0.004}}, "ground_state": {"method": "r²SCAN", "program": "our DFT code", "energy_above_hull_meV_per_atom": 65, "magnetic_order": "none"}, "notes_on_the_results": {"notes": ["Within 1.5 eV of the Fermi level the density of states, per eV and atom and averaged over about 0.1 eV, is highest (0.58) at +0.70 eV. Within 1.5 eV of the Fermi level it is lowest (0.28) at −0.40 eV.", "The rest of the states lies in shells that aren't named, such as most elements' outer s, or in no orbital, as between the atoms. At the Fermi level it is so large that the named shells are a poor description. Most metals' empty p shells aren't projected on, so their neighbours' counts and shares take in part of that weight."]}, "run_times": {"this_property": ["Our DFT code, r²SCAN single point with density of states, 2 runs (14 atoms, 8×8×8 k-mesh, 15×15×15 k-mesh for the density of states): 3.4 to 4.5 min each on 16 vCPUs (Intel Xeon).", "Of these, the runs added for the analysis of the shells (methods run: r²SCAN) used 72 vCPU-minutes.", "Of these, the runs added for the analysis of the Fermi level (methods run: r²SCAN) used 54 vCPU-minutes.", "A calculation may also rest on runs that weren't added for it."]}}